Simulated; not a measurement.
{"defect": "a regular O atom, as a place where a carrier may trap itself", "place": "1.0 Å into the amorphous SiO₂ from interface 1, the Si face, (0001), of 4H-SiC under nitrided SiO₂", "stack": "nitrided SiO₂ on the polar faces of 4H-SiC", "series": ["regular sites of one stack as traps, in a stack of nitrided SiO₂ on the polar faces of 4H-SiC"], "model": "The clean cell has 283 atoms and is 11.1 × 11.1 Å in the plane. It repeats 15 Å of 4H-SiC and 12 Å of amorphous SiO₂, with no vacuum. In the plane the 4H-SiC has r²SCAN's lattice constant (a = 3.078 Å). The film is one small, fully bonded network of about 2.3 g/cm³, which stands in for the glass. It has five N atoms near interface 1, but its band edges and permittivity are taken as the pure oxide's. Interface 1 has six Si–O and five Si–N bonds to the film, with one C adatom on three Si. Interface 2 has three C–Si and three C–O bonds to the film, with eight threefold N atoms in place of C. The cell is one of 48 networks that were annealed by switching bonds under a model of springs, with three H atoms on chosen sorts of site. The learned potential PET-MAD relaxed the lowest, and r²SCAN chose among eight for a low energy, a clean gap, a small field in the channel and a usual density. The cell was aged until 47 anneals and pushes with PET-MAD proposed nothing that r²SCAN put 0.01 eV lower. r²SCAN then relaxed its atoms and its period. A real interface has many local structures, and this is only one.", "method": "Plane-wave PAW DFT in our DFT code, with waves that fade out about a cutoff of 510 eV and end at 561, the one k-point (¼, ¼, ¼) and 0.01 eV of Gaussian smearing. The meta-GGA r²SCAN and the screened hybrid HSE06 each relaxed all the atoms, at a fixed lattice. The learned potential PET-MAD, which knows no charge, relaxed 40 starts near this site and proposed 8 forms. Rough neutral single points, and then the relaxed states' orbitals, suggested which charges could be stable with the Fermi level between about -1.6 and 4.7 eV on HSE06's scale below. No charge past ±4 was tried, nor past ±2 in a cell that differs from the clean one only by an O atom or an added H. r²SCAN relaxed the likeliest forms, and some that were built by rule, with the charge +1 or 0. In each charge that it held, it also relaxed any new form among the lowest two that another learned potential found from those forms and 32 or more distortions. That search had two rounds, whose starts and forms are counted together, repeats included. The second had more and other distortions, and handed up to twice as many forms to r²SCAN. HSE06 relaxed the lowest of them and further starts, with the charge +1 or 0. Each charge's lowest state was then solved again, in every functional, with a free spin and a search for lower electronic states. A charge counts only if it stays at the defect. Its periodic images are removed by this study's own solution of Komsa and Pasquarello's model, with a Gaussian charge and a fitted dipole between layers of calculated permittivity, lined up at the far atoms. As a check, HSE06 relaxed each state again in a cell of twice the area, without that search. A layer's band edges are calculated apart, in the same functional on a k-mesh, and lined up by the potential at its inner atoms. They are the bulk material's, and lack a thin layer's confinement, though a monolayer's are those of the lone sheet. A crystal's have r²SCAN's shift from spin–orbit coupling, which nothing else has, and a glass's lie in the tails of its bands. No energy has vibrations or temperature.", "known_errors": "Against 10 measured levels of dangling bonds at Si and SiC under SiO₂, HSE06 was 0.58 eV off on average (28% of the gap). That failed our check, as it did no better between like cases than predicting no change. On Si its +1/0 levels were on average 0.31 eV too low (28%), and its 0/−1 levels 0.13 eV too high (12%). On SiC those of a C adatom over a second-layer C, which may not be the measured centre, were 2.01 eV too high (62%). On the hollow site, which was tried afterwards, its +1/0 level was 0.43 eV too low (13%), and its 0/−1 level 0.92 eV too high (28%). Against 46 measured levels of main-group defects in bulk crystals, placed in the middle of such stacks' channels, HSE06 gave a value for 43, and was 0.13 eV off on average (7% of the gap). That missed our marks, but beat predicting no change between like cases. Against 24 measured levels of transition metals placed likewise, HSE06 was 0.18 eV off on average (13% of the gap). That passed our check. Against 9 measured levels in insulators, which are less surely assigned, HSE06 gave a value for 7, and was 0.54 eV off on average (8% of the insulator's calculated gap), mostly too low. That missed our marks, but beat predicting no change between like cases. Against 36 measured valence offsets at insulators, HSE06 was 0.73 eV off on average (36% of their size), mostly too low. That missed our marks, but beat predicting no change between like cases. HSE06's isotropic hyperfine couplings were a median of 22% from 9 measured ones. That missed our marks, but beat predicting no change between like cases. A 4×4 k-mesh moved r²SCAN's formation energies of seven defects by up to 0.03 eV (about 1%) in a stack on Si that is 12 Å wide, and a Si vacancy's by 0.18 eV (about 5%) in one of 11 Å. The search for forms had one round unless the method says two, and it can miss a lower one, above all in a glass. After one round, a harder search put some charge over 0.1 eV lower in r²SCAN in 18 of 70 random defects, by 0.55 eV on average (19% of those formation energies) and up to 1.3. After two, a third round did so in 8 of 50 others, by 0.47 eV on average (23% of those formation energies) and up to 1.0. A state with fewer than two unpaired electrons had our DFT code's light search for lower electronic states, and its standard one lowered none of 180 such states. In 139 defects, VASP's r²SCAN levels on the same structures differed by 0.02 eV on average (0.8% of the first layer's HSE06 gap).", "notes": ["The clean stack has this site as it stands, so the formation energies are only those of charging or reshaping it.", "None of the other charges that were tried gave HSE06 a deep level in that range. This cell can't show a shallow level.", "The defect may have further levels in its own layer's wider gap, since a charge whose orbital lies in the bands of 4H-SiC can't be kept on it here."], "conventions": "Edges, levels and orbitals count from each functional's own valence edge of 4H-SiC, where that layer comes nearest to the defect. A formation energy has the Fermi level there. Atoms keep their numbers in the clean stack. The near atoms' places count from the defect's centre, with z across the layers. Each is at its periodic image nearest that, so a bond may cross the cell's edge. An IAO charge is an atom's charge in our DFT code's intrinsic atomic orbitals.", "the_site_in_the_clean_stack_in_HSE06": {"atoms": [{"atom": "O241", "bonds_angstrom": ["Si 1.637", "Si 1.665"], "bond_angles_degrees": [138.5], "iao_charge": -0.89}]}, "band_edges_eV": {"HSE06": {"4H-SiC": {"valence": 0.0, "conduction": 3.13}, "amorphous SiO₂": {"valence": -2.55, "conduction": 4.92}}, "HISS": {"4H-SiC": {"valence": 0.0, "conduction": 3.67}, "amorphous SiO₂": {"valence": -2.93, "conduction": 5.62}}, "TASK": {"4H-SiC": {"valence": 0.0, "conduction": 2.96}, "amorphous SiO₂": {"valence": -2.39, "conduction": 6.11}}, "r²SCAN": {"4H-SiC": {"valence": 0.0, "conduction": 2.6}, "amorphous SiO₂": {"valence": -2.12, "conduction": 4.25}}, "G₀W₀ from HSE06, in the bulk crystal, on HSE06's scale, with no like correction to the defect's levels": {"known_error": "G₀W₀'s edges aren't shown to be better than the hybrids'. It has no vertex terms or vibrations, its gap of Si is 1.41 eV, or 26% over the 1.12 measured at room temperature, and a start from r²SCAN made seven crystals' gaps 6 to 15% narrower.", "4H-SiC": {"valence": -0.68, "conduction": 3.01}}}, "lowest held charges as the Fermi level rises through the gap of 4H-SiC": {"HSE06": ["0"], "HISS": ["0"], "TASK": ["0"], "r²SCAN": ["0"]}, "charge_states": [{"charge": "0", "formation_energy_eV": {"HSE06": 0.0, "HISS": 0.0, "r²SCAN": 0.0}, "in_HSE06": {"net_spin_moment_mu_B": 0, "atoms": [{"atom": "O241", "bonds_angstrom": {"Si204": 1.637, "Si173": 1.664}, "bond_angles_degrees": [138.5], "iao_charge": -0.89, "iao_charge_in_the_clean_stack": -0.89}], "largest_move_of_a_host_atom_angstrom": {"within 5 Å": 0.0, "beyond": 0.0}, "included_correction_for_periodic_images_eV": 0.0, "near_atoms_angstrom": {"O241": [0.0, 0.0, 0.0], "Si204": [0.47, -1.18, 1.04], "Si173": [0.0, 0.29, -1.64], "O261": [1.58, -0.49, 2.01], "N187": [0.82, -2.57, 0.06], "C158": [1.36, -0.84, -2.3], "O254": [-0.62, -1.74, 2.15], "C155": [-1.72, -0.17, -2.27], "C161": [0.42, 2.05, -2.28], "N189": [-2.92, 1.13, 0.17], "Si170": [0.87, -2.54, -1.71], "H183": [2.17, 2.59, -0.25], "O232": [3.41, -0.21, -0.16], "O255": [-1.07, 3.27, -0.15], "Si168": [-2.34, -1.94, -1.81], "Si171": [-2.98, 1.06, -1.61], "Si176": [3.12, -0.34, -1.77]}}, "change of HSE06's formation energy in a cell of twice the area, eV": 0.0}], "charges_tried_and_not_held": {"HSE06": {"+1": "a hole lay in the stack's own filled states, wholly or in part"}, "r²SCAN": {"+1": "a hole lay in the stack's own filled states, wholly or in part"}}, "run_times": ["r²SCAN relaxation in our DFT code (283 atoms): 42 s on 16 vCPUs (AMD EPYC).", "search of the defect's forms with the learned potential PET-MAD, 2 runs (283 atoms): 289 to 426 s each on 16 vCPUs (AMD EPYC).", "r²SCAN single point with a search for lower states in our DFT code (283 atoms): 96 s on 16 vCPUs (AMD EPYC).", "r²SCAN rough single points on the proposed forms in our DFT code, 2 runs (283 atoms): 109 to 123 s each on 16 vCPUs (AMD EPYC 9755, Intel Xeon 6975P-C).", "r²SCAN relaxation in our DFT code, 2 runs (283 atoms): 11 to 17 s each on one H100.", "relaxations with a learned potential, and not DFT, 2 runs (283 atoms): 10 s each on one shared H100.", "r²SCAN single point with a search for lower states in our DFT code (283 atoms): 11 s on one H100.", "HSE06 relaxation in our DFT code (283 atoms): 272 s on 16 vCPUs (AMD EPYC).", "HSE06 single point with a search for lower states in our DFT code, 2 runs (283 atoms): 34 s each on one H100.", "HSE06 relaxation in our DFT code, 3 runs (283 to 566 atoms): 18 to 26 s each on one H100.", "HISS single point with a search for lower states in our DFT code (283 atoms): 65 s on one H100.", "HISS single point with a search for lower states in our DFT code (283 atoms): 56 s on one H200.", "TASK single point with a search for lower states in our DFT code (283 atoms): 13 s on one H100.", "TASK single point with a search for lower states in our DFT code (283 atoms): 86 s on 16 vCPUs (AMD EPYC).", "HSE06 relaxation in our DFT code (566 atoms): 36 s on one H200."]}